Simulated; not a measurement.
{"formula": "Ti4Ir2O", "space_group": "Fd-3m", "property": "surface energy and work function", "of": {"face": "(1 1 0)", "terminations": ["Ti2Ir, with TiO at 0.55 Å beneath it as cut", "Ti3Ir2O, with Ti2Ir at 1.50 Å beneath it as cut"]}, "method": {"name": "r²SCAN on a slab", "program": "dft", "known_error": "In our r²SCAN tests on four faces of Fe and Ni, work functions were 0.25 to 1.0 eV too low, and Fe's mean surface energy matched measurement; other magnets' are untested."}, "notes": ["The slab was started in the crystal's magnetic order, and no other was tried at the face.", "The surface stress is rough: in our test on one face of a metal, it went from 0.8 to 1.9 N/m with the mesh and the thickness.", "The cut breaks 27.3 Ti–Ti (3.01 to 3.11 Å), 21.0 Ti–Ir (2.57 to 3.02 Å), 6.3 Ir–Ir (2.99 Å) and 6.3 Ti–O (2.16 Å) bonds per nm², for the two new faces together.", "The slab's two sides differ, so its energy and stress are their means, and any pair of numbers is in the order of the terminations.", "The slab is bare and stoichiometric. A learned potential (PET-OMat) chose its cut and starting positions, from which r²SCAN relaxed it, with its middle held. A reconstruction may have been missed, and no other thickness was tried.", "The values leave out spin–orbit coupling."], "caution": "The crystal's structure or ground state is in some doubt; see the notes after the results.", "values": {"mean_surface_energy_J_per_m2": 2.29, "work_function_eV": [3.84, 3.85], "mean_tensile_surface_stress_averaged_over_directions_N_per_m": 2.2, "outer_atoms_move_out_from_slab_middle_A": [{"Ir": -0.14, "Ti": -0.29}, {"Ti": {"least": -0.19, "greatest": 0.0}, "Ir": -0.13, "O": -0.23}]}, "structure": {"origin_choice": 2, "cell": {"a": 11.614}, "sites": [["Ti", "16c", 0, 0, 0], ["Ti", "48f", 0.442, 0.125, 0.125], ["Ir", "32e", 0.2161, 0.2161, 0.2161], ["O", "16d", 0.5, 0.5, 0.5]], "relaxed_in": "r²SCAN", "starting_structure": "a guess, made by putting other elements into another crystal's structure, and relaxing or resizing it with learned potentials", "slab": {"atoms": 84, "thickness_A": 12.3, "surface_cell": {"a": 8.21, "b": 11.61, "gamma": 90.0}}}, "ground_state": {"method": "r²SCAN", "program": "dft", "energy_above_hull_meV_per_atom": 0, "magnetic_order": "ferromagnetic", "kind_of_order_is_decided_in_this_method": false}, "notes_on_the_results": {"notes": ["The remaining notes are on the crystal's structure and ground state.", "The magnetic order is undecided, since the lowest states are too close to rank with confidence. DFT often gives a metal weak moments that the real one lacks, so this one's may not be real."]}, "run_times": {"this_property": ["The learned potential PET-OMat, first guess at the structure, which DFT may not use (28 atoms): 7 s on 4 vCPUs (Intel Xeon).", "The learned potential PET-OMat, screening and relaxations of candidate slabs, 3 runs (at most 96 atoms): from 42 s (1 face) to 1.8 min (4 faces) on 16 vCPUs, summing to 3.2 min.", "r²SCAN relaxation in a fixed cell, 5 runs (spin-polarised, cell with vacuum): from 2.7 min (56 atoms, 25 k-points, 6 steps) to 11 min (56 atoms, 25 k-points, 7 steps) on 16 vCPUs, summing to 36 min.", "r²SCAN single point, 11 runs (spin-polarised): from 1.7 min (56 atoms, 49 k-points, cell with vacuum) to 10 min (28 atoms, 560 k-points) on 16 vCPUs, summing to 51 min.", "Together these used 24 vCPU-hours.", "These runs were for 5 cuts of its faces together."]}}